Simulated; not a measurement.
{"formula": "EuYAuTe3", "space_group": "Cmcm", "property": "refractive index and optical absorption", "method": {"name": "r²SCAN+rVV10 by independent particles, moved to HSE06's gap, without excitons, local fields, phonons or spin–orbit coupling", "program": "dft", "known_error": "In our test on PbTe, whose gap spin–orbit coupling nearly closes, this method falsely made it a solar cell of 28% efficiency."}, "notes": ["Spin–orbit coupling, which is left out, may change the gap and this spectrum.", "The onsets share the error of HSE06's gap. In our tests on three rock-salt chalcogenides of divalent europium, HSE06's gap was 1 to 1.5 eV narrower than the measured one, and we have no test on its other compounds.", "Coordinates of k are in the reciprocal axes of the conventional cell.", "The remaining notes are on the crystal's structure and ground state.", "r²SCAN can make the volume of a compound of divalent Eu 5% too small.", "r²SCAN puts europium's filled 4f states too high, so the real gap may be much wider than r²SCAN's.", "The ground state's two gaps alone don't show whether spin–orbit coupling has inverted the bands.", "With spin–orbit coupling a gap in r²SCAN+rVV10 is usually too narrow, unless the bands are inverted, so it needn't be nearer the real one than the gap without.", "r²SCAN+rVV10 can choose the wrong magnetic order, or give one to a crystal that really has none."], "caution": "Some of these results are doubtful; see the notes after them.", "structure": {"cell": {"a": 4.321, "b": 14.478, "c": 11.292}, "sites": [["Eu", "4c", 0, 0.2342, 0.25], ["Y", "4a", 0, 0, 0], ["Au", "4c", 0, 0.5323, 0.25], ["Te", "4c", 0, 0.9085, 0.25], ["Te", "8f", 0, 0.3536, 0.5559]], "relaxed_in": "r²SCAN+rVV10", "starting_structure": "a calculated one from the Alexandria database"}, "values": {"refractive_index_at_long_wavelengths": 3.07, "electronic_permittivity": 9.45, "refractive_index_at_589_nm": 3.29, "refractive_index_at_589_nm_by_polarisation": {"along a": 3.25, "along b": 3.29, "along c": 3.34}, "birefringence_at_long_wavelengths": 0.035, "birefringence_at_589_nm": 0.097, "abbe_number": null, "onset_of_direct_absorption_at_1_per_μm_eV": 1.3, "onset_above_band_gap_eV": 0.29, "onset_of_direct_absorption_at_10_per_μm_eV": 2.52, "direct_absorption_at_589_nm_per_μm": 8.4, "efficiency_of_an_ideal_solar_cell_0.5_μm_thick_by_direct_absorption_percent": 24.3}, "ground_state": {"method": "r²SCAN+rVV10", "program": "dft", "energy_above_hull_meV_per_atom": 14, "magnetic_order": "ferromagnetic", "kind_of_order_is_decided_in_this_method": false}, "notes_on_the_results": {"notes": ["Spin–orbit coupling takes much of r²SCAN+rVV10's gap, so this spectrum, which lacks it, may be far from the real one.", "Every transition is moved up by 0.95 eV, which makes the least direct gap 1.19 eV, as in HSE06. The band gap in HSE06 is 1.01 eV, and without phonons nothing is absorbed between the two.", "The transition across r²SCAN+rVV10's least direct gap, at a point near k = (0, 0.65, 0), is weak: its Kane energy 2|p|²/m is 0.03 eV, as a mean over polarisations (0.09 along a, 0.00 along b and 0.00 along c). The first transition at that point whose mean Kane energy is 1 eV or more lies 1.81 eV higher.", "Some polarisation reaches 1 per μm at 1.22 eV, and at 1.34 eV all of them do, a spread of 0.12 eV. By axis, it is first reached at 1.22 eV along a, 1.34 eV along b and 1.34 eV along c.", "Up to 8 eV, the mean ε₂, smoothed by 0.1 eV, has a peak of 16 at 4.0 eV.", "Light of 589 nm lies above the direct gap, so the index there is the real part of a complex one, which we haven't tested and which can change fast with the wavelength. The mean index rises by 0.1283 from 656 to 486 nm, for an Abbe number of 17.9, which doesn't count, since the crystal absorbs at or near those wavelengths.", "Sunlight (AM1.5G) offers 47.7 mA/cm² above the band gap of 1.01 eV, of which a film 500 nm thick on a mirror, with no reflection at its front, absorbs 37.1 by direct transitions. With only the radiative loss of a perfect absorber with that gap, a film's efficiency would be 24.3%. That is as uncertain as the absorption near the edge.", "The shift exceeds the gap that it corrects, so the strength of the absorption near the edge is uncertain. Where that absorption is strong, the index is uncertain too, even at long wavelengths. In a magnet one shift for all transitions is crude, and those within an ion's own shell, which colour many such crystals, are missing. If p, d or f levels of Au and Te form a band edge, spin–orbit coupling mixes them, which can brighten a weak or forbidden transition, though not one that parity forbids, and can shrink the spread between polarisations. r²SCAN+rVV10 misplaces the f levels of Eu, so the transitions from or to them are unreliable.", "The remaining notes are on the crystal's structure and ground state.", "The magnetic order is undecided, since the lowest states are too close to rank with confidence.", "The gap depends on the order: in r²SCAN+rVV10 and on the same k-points, another state, with opposed spins and no net moment, has a gap that is 0.13 eV wider."]}, "run_times": {"this_property": ["HSE06 single point with band energies (12 atoms, 24 k-points, bands at 5 k-points, spin-polarised): 92 s on 16 vCPUs (Intel Xeon).", "r²SCAN+rVV10 single point with independent-particle optics (12 atoms, 120 k-points, 60-point k-mesh for the optics, 199 bands, k·p interpolation between the k-points, spin-polarised): 85 s on 16 vCPUs (Intel Xeon).", "r²SCAN+rVV10 single point with independent-particle optics (12 atoms, 120 k-points, 1 k-point for the optics, 50 empty bands, spin-polarised): 70 s on 16 vCPUs (Intel Xeon).", "Together these used 66 vCPU-minutes."]}}